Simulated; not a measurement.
{"formula": "AgCuHgSiS4", "space_group": "I-4", "property": "point defect", "of": {"defect": "S vacancy"}, "method": {"name": "DD-RSH-CAM supercell at one k-point, with the atoms held where r²SCAN left them after a search in PBEsol, and corrected for its size", "program": "VASP 6.6.1, with our DFT code for the band gap and the permittivities, and pydefect 0.10.1 for the correction", "known_error": "Seven anion vacancies' levels were 0.2 eV from measured ones on average."}, "notes": ["Charges from +2 to −2 were calculated, in a supercell of 48 atoms whose images lie 10.3 Å apart. There, at one mean-value k-point, away from Γ, VASP relaxed 16 defect structures with PBEsol, and then, with r²SCAN, the best at each charge that the defect held. A relaxation stops, often at its first step in the second functional, once it is predicted to gain under 4 meV more in the first or 8 meV in the second, and that gain is counted. One that runs out of steps may have up to 50 meV left. The size correction (after Kumagai and Oba) uses a static permittivity of 10.4 to 15.5 by axis.", "VASP then ran DD-RSH-CAM on four of the defect's structures and on the perfect cell, with the atoms held. Those are the states that were stable in r²SCAN or might become so, and the hybrid hasn't tested any other charge. The valence-band top is the perfect cell's highest level, moved by r²SCAN's step from its k-point to the true top, and the gap of 1.9 eV is DD-RSH-CAM's by our DFT code. These values leave out spin–orbit coupling, which narrows the ground state's gap by 0.03 eV. DD-RSH-CAM's share of exact exchange falls from 100% at short range to 12% at long range, which is the inverse of the crystal's electronic permittivity, and is half way between at 0.4 Å. In our tests DD-RSH-CAM gives Cu₂O its measured gap, but makes those of CuCl, CuBr and CuI 0.5 to 0.8 eV too wide.", "The remaining notes are on the crystal's structure and ground state.", "r²SCAN puts Cu's and Ag's filled d levels too high, so such a compound's gap is typically 0.6 to 1.1 eV too narrow, and can close."], "caution": "Some of these results are doubtful; see the notes after them.", "values": {"host_band_gap_eV": 1.9, "stable_charges": null, "transition_levels": [{"charges": "+2/0", "above_valence_band_eV": null, "below_conduction_band_eV": null}, {"charges": "0/-1", "above_valence_band_eV": null, "below_conduction_band_eV": null}]}, "structure": {"cell": {"a": 5.574, "c": 10.657}, "sites": [["Ag", "2a", 0, 0, 0], ["Cu", "2b", 0, 0, 0.5], ["Hg", "2c", 0, 0.5, 0.25], ["Si", "2d", 0, 0.5, 0.75], ["S", "8g", 0.197, 0.2662, 0.6277]], "relaxed_in": "r²SCAN", "starting_structure": "a calculated one from the Open Quantum Materials Database"}, "ground_state": {"method": "r²SCAN", "program": "our DFT code", "energy_above_hull_meV_per_atom": 7, "magnetic_order": "none"}, "notes_on_the_results": {"notes": ["As the Fermi level rises through the gap, the defect's charge seems to go from +2 to 0, then −1. (+2/0) isn't settled: at a charge of +1, not every starting structure settled in the search for a distortion that traps its electron. Whatever that state's energy, the charges +2 and 0 cross 0.77 eV above the valence-band top and 1.13 eV below the conduction-band bottom. The charge of 0 may not be stable at all, since the state at a charge of +1 may lie lower. (0/−1) isn't settled, and came out 1.78 eV above the valence-band top and 0.12 eV below the conduction-band bottom.", "Counting from the valence-band top, the study from r²SCAN's energies, in HSE06's gap of 1.5 eV, has (+2/0) unsettled at 0.31 eV.", "At a charge of +2, its nearest Si (at first 2.15 Å away) moves about 0.65 Å outwards, its nearest Cu (at first 2.29 Å away) moves about 0.65 Å outwards, its nearest Ag (at first 2.53 Å away) moves about 0.6 Å outwards, and its nearest Hg (at first 2.60 Å away) moves about 0.55 Å outwards. At a charge of 0, one Hg atom nearby moves 2.1 Å, into the empty site, and then has 1 Si at 2.64 Å, 1 Cu at 2.79 Å and 1 Ag at 2.96 Å. At a charge of −1, with one unpaired electron and 52% of the atoms' spin on one Si and one Hg, one Hg atom nearby moves 2.1 Å, into the empty site, and then has 1 Si at 2.67 Å, 1 Cu at 2.72 Å and 1 Ag at 2.88 Å.", "Not every starting structure settled in the search for a distortion that traps an electron at a charge of +2, so a lower state at a charge of +1 may have been missed.", "At a charge of 0 and −1 it has in effect become Hg on S's site beside a vacancy of Hg. No barrier to that change was calculated, so a plain vacancy may persist, with other levels. Only the nearest neighbours are listed, so longer bonds may be left out."]}, "run_times": {"this_property": ["Our DFT code, r²SCAN DFPT permittivity and Born charges with their ground state (8 atoms, 245 k-points, 980-point k-mesh for the density and further k-points of its own for the field's response): 59 s on 16 vCPUs (AMD EPYC).", "Our DFT code, RPA@r²SCAN dielectric matrix at one q-point with its ground state (8 atoms, 4 k-points, 691 empty bands, 150 eV screening cutoff): 12 s on 16 vCPUs (AMD EPYC).", "Our DFT code, DD-RSH-CAM single point (8 atoms, 5×5×5 k-mesh): 63 s on 16 vCPUs (AMD EPYC).", "Our DFT code, DD-RSH-CAM's screened stand-in single point with band energies (8 atoms, 5×5×5 k-mesh, bands at 2 k-points): 1.7 min on 16 vCPUs (AMD EPYC).", "Our DFT code, r²SCAN single point (8 atoms, 4×4×4 k-mesh): 6 s on 4 vCPUs (AMD EPYC).", "Our DFT code, HSE06 single point with band energies (8 atoms, 5×5×5 k-mesh, bands at 2 k-points): 60 s on 16 vCPUs (AMD EPYC).", "Our DFT code, r²SCAN single point with band energies (8 atoms, 128 k-points, bands at 4 k-points): 11 s on 4 vCPUs (AMD EPYC).", "Our DFT code, r²SCAN DFPT Γ-point phonons, permittivity and Born charges with their ground state (8 atoms, 245 k-points, 980-point k-mesh for the density and further k-points of its own for the field's response): 62 s on 16 vCPUs (AMD EPYC).", "pydefect, finite-size charge corrections, 18 runs: 2 s each on 4 vCPUs, summing to 36 s.", "Its runs, timed or not, include those on the perfect crystal, and the semilocal search for the defect's structures."]}}